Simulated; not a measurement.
{"formula": "Rb2Mg3NpF12", "space_group": "R-3m", "property": "relaxed structure and formation energy", "method": {"name": "r²SCAN+U (U = 1 eV on Np)", "program": "dft", "known_error": "On 18 oxides and halides of Np and Pu in our tests, each left out of the fit of its elements' energies, it missed measured formation enthalpies by 0.04 eV per atom on average, but, partly against estimated enthalpies, it put some halides 0.05 to 0.27 too low."}, "notes": ["The values with spin–orbit coupling rest on a further run, with no atom moved and the spins started along c. All the others leave it out.", "The hull is built from a list of measured and predicted phases of these elements, in the same method. Most of those were relaxed by a learned potential and then loosely by DFT, which in a few left the potential's cell as it was.", "The energies of the metals with a U, and of O₂, F₂ and Cl₂, each have a shift that is fitted to measured formation enthalpies.", "In our tests on halides, partly against estimated enthalpies, the method favoured trivalent Np too much, by up to 0.25 eV per atom, which bears on the energy above the hull.", "A label such as F1 counts that element's sites, in the structure's order.", "The formation energy is relative to bcc Rb, hcp Mg, Np's fitted energy and F₂'s fitted energy.", "Our list of phases has no other structure of this formula, so none was compared.", "The moments on neptunium are the spins alone, without the orbital moment, which opposes the spin and is usually as large or larger. The real moments on neptunium, and their order, may be quite different, or they may vanish.", "Neptunium has no stable isotope, so this crystal is radioactive.", "The formation energy isn't corrected for spin–orbit coupling.", "In our tests on NpO₂ and PuO₂, the gap in r²SCAN+U was 0.9 to 1.4 eV too narrow (against the measured gaps in McCleskey et al., J. Appl. Phys. 113, 013515, 2013).", "With spin–orbit coupling a gap in r²SCAN+U is usually too narrow, so it needn't be nearer the real one than the gap without.", "r²SCAN+U can choose the wrong magnetic order, or give one to a crystal that really has none."], "caution": "Some of these results are doubtful; see the notes after them.", "values": {"formation_energy_eV_per_atom": -3.673, "energy_above_hull_meV_per_atom": 58, "band_gap_eV": 2.5, "gap_is_direct": false, "least_direct_gap_eV": 2.52, "density_g_per_cm3": 4.46, "volume_Å3_per_atom": 14.67, "magnetic_order": "ferromagnetic", "kind_of_order_is_decided_in_this_method": false, "net_moment_μB_per_formula_unit": 3.0, "band_gap_with_spin_orbit_eV": 2.24, "dimensions_of_bonding": 3, "is_polar": false, "nearest_neighbours_Å": {"Mg–F": 1.94, "Np–F": 2.25, "Rb–F": 2.81}, "neighbours": {"Rb": "9 F (3 at 2.81, 3 at 3.08 and 3 at 3.36 Å) [6 more F at 3.70 Å]", "Mg": "6 F (4 at 1.94 and 2 at 2.01 Å) [MgF₆ octahedron, angles 82 to 98°]", "Np": "6 F at 2.25 Å [6 more F at 2.98 Å]", "F1": "2 Mg at 1.94 Å (145° apart) and 2 Rb at 3.08 and 3.36 Å", "F2": "1 Mg at 2.01 Å, 1 Np at 2.25 Å and 1 Rb at 2.81 Å"}, "shortest_distances_of_other_pairs_Å": {"Mg–Np": 3.51, "Rb–Rb": 3.52, "Mg–Mg": 3.7}, "lowest_mixture_of_other_formulas": [{"formula": "MgF2", "space_group": "P4_2/mnm", "share_of_atoms": 0.5, "formation_energy_eV_per_atom": -3.849, "structure_is_from": "the Materials Project"}, {"formula": "Rb2NpF6", "space_group": "Cmcm", "share_of_atoms": 0.5, "formation_energy_eV_per_atom": -3.613, "structure_is_by_analogy": true}], "energy_above_that_mixture_meV_per_atom": 58}, "structure": {"cell": {"a": 7.391, "c": 16.744}, "sites": [["Rb", "6c", 0, 0, 0.3948], ["Mg", "9d", 0.5, 0, 0.5], ["Np", "3a", 0, 0, 0], ["F", "18h", 0.1236, 0.8764, 0.1511], ["F", "18h", 0.1651, 0.8349, 0.9535]], "relaxed_in": "r²SCAN+U (U = 1 eV on Np)", "before_relaxation": {"source": "a calculated one from the Alexandria database", "space_group": "R-3m", "cell": {"a": 7.48, "c": 18.294}, "sites": [["Rb", "6c", 0, 0, 0.3996], ["Mg", "9d", 0.5, 0, 0.5], ["Np", "3a", 0, 0, 0], ["F", "18h", 0.1273, 0.8727, 0.1683], ["F", "18h", 0.1512, 0.8488, 0.9465]]}}, "notes_on_the_results": {"notes": ["DFT reaches this structure both by itself and after a learned potential has taken the relaxation's first steps. No distortion of lower symmetry was looked for, except any that an order of spins or orbitals brings, so the crystal may be unstable against one.", "Through its 6 F, Mg shares corners with 4 Mg (Mg–F–Mg 145°) and 2 Np. Through its 6 F, Np shares corners with 6 Mg. That count leaves out Rb.", "The magnetic order is undecided, since the lowest states are too close to rank with confidence. The spins lie 7.0 Å or more apart and hardly couple, so they would be paramagnetic at all but the lowest temperatures.", "Occupations of the f shells' natural orbitals, out of 1 for each spin, with U = 1 eV on Np: Np, majority 1.00 × 2, 0.99, 0.12, 0.08 × 2, 0.02 and minority 0.11, 0.06 × 2, 0.04, 0.03 × 2, 0.01. These 5f orbitals are found without spin–orbit coupling, which would mix them, so the real states are combinations of them.", "The electrons with a U may settle in several states, and this is the lowest that a search found in this cell.", "The band gap is indirect, from Γ to the zone-boundary point k = (0, 0.5, 1). Both edges of the gap belong to the majority spin. The least direct gap within one spin lies at the zone-boundary point k = (0, 0.5, 1). Here k is in the reciprocal axes of the conventional cell."]}, "run_times": {"relaxation_and_ground_state": ["The learned potential PET-OMat, first guess at the structure, which DFT may not use (18 atoms): 17 s on 4 vCPUs (AMD EPYC).", "r²SCAN+U single point, 10 runs (18 atoms): from 8 s (3×3×3 k-mesh, spin-polarised, light settings) to 22 s (98 k-points, spin-polarised, light settings) on 4 vCPUs (AMD EPYC), summing to 2.5 min.", "r²SCAN+U single point, 10 runs (spin-polarised): from 9 s (36 atoms, 25 k-points, light settings) to 99 s (36 atoms, 108 k-points) on 16 vCPUs (AMD EPYC), summing to 4.0 min.", "r²SCAN+U search for the lowest filling of the orbitals, 3 runs (18 atoms, 2×2×2 k-mesh, spin-polarised, light settings): 7 s to 2.0 min each on 4 vCPUs (AMD EPYC), summing to 2.3 min.", "r²SCAN+U relaxation, 6 runs (spin-polarised): from 13 s (18 atoms, 3×3×3 k-mesh, 2 steps) to 1.7 min (36 atoms, 25 k-points, 14 steps) on 16 vCPUs (AMD EPYC), summing to 4.2 min.", "r²SCAN+U single point with band energies, 2 runs (18 atoms, 6×6×6 k-mesh, spin-polarised): 17 s (bands at 32 k-points) and 17 s (bands at 8 k-points) on 16 vCPUs (AMD EPYC).", "r²SCAN+U single point with band energies (18 atoms, 3×3×3 k-mesh, bands at 14 k-points, spin-polarised): 18 s on 4 vCPUs (AMD EPYC).", "r²SCAN+U+SOC single point with band energies, 2 runs (18 atoms, 3×3×3 k-mesh): 37 s (bands at 14 k-points) and 1.7 min (with a search for the band edges over many further k-points) on 16 vCPUs (AMD EPYC).", "Together these used 3.3 vCPU-hours."]}}